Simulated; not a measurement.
{"formula": "Zn2Mn(PO4)2", "space_group": "P2_1/c", "property": "altermagnetism and spin splitting", "method": {"name": "r²SCAN+U (U = 1.7 eV on Mn)", "program": "dft", "known_error": "Its classing of a given order agreed with a second analysis for all 137 antiferromagnets in our tests, and r²SCAN overstated the largest splitting by 40% in the one metal that we set against photoemission (Yang et al., arXiv:2405.12575)."}, "notes": ["These values belong to the calculated collinear order, which may well not be the real one, and another order would have others.", "A mean splitting is over a k-mesh with points where symmetry allows no splitting, which in our tests made it typically 5% too low, and can hide most of a small one.", "The remaining notes are on the crystal's structure and ground state.", "In our tests on oxides of divalent Mn or Ni, the gap in r²SCAN with a U was mostly too narrow, by up to 1.8 eV.", "r²SCAN+U can choose the wrong magnetic order, or give one to a crystal that really has none."], "caution": "Some of these results are doubtful; see the notes after them.", "values": {"is_altermagnet": true, "largest_spin_moment_within_a_sphere_μB": 4.21, "wave_type": "d", "mean_splitting_in_the_top_1_eV_of_filled_states_eV": 0.011, "mean_splitting_in_the_bottom_1_eV_of_empty_states_eV": 0.014, "largest_splitting_in_those_filled_states_eV": 0.051, "is_clearly_below_other_sorts_of_order": false, "best_other_order_less_best_altermagnet_meV_per_magnetic_atom": 0.2}, "structure": {"cell": {"a": 5.058, "b": 8.61, "c": 8.758, "beta": 120.45}, "sites": [["Zn", "4e", 0.0442, 0.134, 0.6208], ["Mn", "2a", 0, 0, 0], ["P", "4e", 0.3342, 0.6949, 0.3011], ["O", "4e", 0.1759, 0.6433, 0.7461], ["O", "4e", 0.1804, 0.5835, 0.1396], ["O", "4e", 0.2886, 0.6365, 0.45], ["O", "4e", 0.3231, 0.2038, 0.1392]], "relaxed_in": "r²SCAN+U (U = 1.7 eV on Mn)", "starting_structure": "a guess, made by putting other elements into another crystal's structure, and relaxing or resizing it with learned potentials"}, "ground_state": {"method": "r²SCAN+U", "program": "dft", "energy_above_hull_meV_per_atom": 0, "magnetic_order": "antiferromagnetic"}, "notes_on_the_results": {"notes": ["In the calculated order, spins are parallel out to 5.06 Å, and opposed in all of the Mn–Mn pairs at 6.14 Å and in all at 6.39 Å. The real crystal's pattern can be another.", "It is an altermagnet, of d-wave type. No translation or inversion takes one spin's atoms to the other's, but a twofold screw rotation does. So the two spins' bands are split, with a sign that changes across two surfaces through Γ. Of the orders that were searched, the best that isn't an altermagnet lies within 0.5 meV per Mn of it, which is too close to rank. That compares the best order of each sort on the structure and k-points of the search's rougher runs, and so leaves out what each gains by relaxing. An order that alternates from cell to cell is no altermagnet. For each of the 7 distinct ways to double the cell, the one that is most like this order was also run, with no atom moved from this order's own relaxed structure. The lowest of those, which alternates across the (100) planes, lies within 0.5 meV per Mn of it, which is too close to rank. The energy that is given for the best other order counts the lowest of the doubled cells too.", "The splittings leave out spin–orbit coupling, and are between each band and the same band of the other spin at its k-point. The largest splitting found in the top 1 eV of the filled states is 0.051 eV, between −0.57 and −0.52 eV from the valence top, at a point near k = (0.14, 0.25, 0.19). Bands are paired in order of energy, which understates a splitting where they cross. Here k is in the reciprocal axes of the conventional cell."]}, "run_times": {"this_property": ["r²SCAN+U single point, 8 runs (spin-polarised): from 22 s (26 atoms, 64 k-points) to 47 s (52 atoms, 32 k-points) on 16 vCPUs (AMD EPYC), summing to 4.2 min."]}}